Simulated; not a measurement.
{"formula": "NiInIO6", "space_group": "P4_2nm", "property": "magnetic ordering temperature, exchange couplings and magnons", "method": {"name": "r²SCAN fit to collinear orders' energies, with a classical Monte Carlo", "program": "The DFT code and UppASD 6.0.2", "known_error": "On insulators in our tests, it came within a quarter of the measured ordering temperature for 8 of 17, and was mostly too high."}, "notes": ["These values belong to the calculated collinear order, which may well not be the real one, and another order would have others.", "The couplings are from the energies of collinear orders, with the relaxed crystal held. 14 runs were made, in cells of up to 36 atoms. The k-meshes have 24 to 75 points.", "The model leaves out anisotropy, which can hold a collinear order against a small gain.", "The Curie–Weiss temperature is much rougher than an ordering temperature, and can have the wrong sign where couplings compete.", "A coupling's neighbours are the number of such pairs that an atom of its first site has, on average.", "With the same couplings, quantum spins S would have mean-field and Curie–Weiss temperatures (S + 1)/S times as large as these classical ones.", "For Cr, Mn, Fe and Ni, r²SCAN's couplings are about 1.2 to 2.2 times too strong (judging by Alaei et al., arXiv:2504.15764). Classical spins order too low, which partly hides that in the temperature.", "The values leave out spin–orbit coupling.", "The remaining notes are on the crystal's structure and ground state.", "r²SCAN can choose the wrong magnetic order, or give one to a crystal that really has none."], "caution": "Some of these results are doubtful; see the notes after them.", "structure": {"cell": {"a": 4.716, "c": 9.305}, "sites": [["Ni", "2a", 0, 0, 0], ["In", "2a", 0, 0, 0.3293], ["I", "2a", 0, 0, 0.6655], ["O", "4c", 0.1821, 0.1821, 0.8217], ["O", "4c", 0.1924, 0.1924, 0.5162], ["O", "4c", 0.2162, 0.2162, 0.161]], "relaxed_in": "r²SCAN", "starting_structure": "a calculated one from the Alexandria database"}, "values": {"neel_temperature_K": null, "mean_field_temperature_K": null, "curie_weiss_temperature_K": -34, "model_keeps_the_order": false, "magnon_bandwidth_meV": null, "mean_spins_with_what_they_induce_μB": {"Ni": 2.0}, "chief_couplings": [{"pair": "Ni–Ni", "distance_Å": 4.72, "neighbours": 4, "spins": "half opposed", "J_meV": -0.1}, {"pair": "Ni–Ni", "distance_Å": 5.72, "neighbours": 4, "spins": "half opposed", "J_meV": 0.71}, {"pair": "Ni–Ni", "distance_Å": 5.72, "neighbours": 4, "spins": "half opposed", "J_meV": 0.33}, {"pair": "Ni–Ni", "distance_Å": 6.67, "neighbours": 2, "spins": "opposed", "J_meV": -6.24}, {"pair": "Ni–Ni", "distance_Å": 9.31, "neighbours": 2, "spins": "parallel", "J_meV": -0.04}]}, "ground_state": {"method": "r²SCAN", "program": "dft", "energy_above_hull_meV_per_atom": 2, "magnetic_order": "antiferromagnetic"}, "notes_on_the_results": {"notes": ["They are fitted to E = −Σ J e·e over pairs of unit vectors, so a positive J favours parallel spins. There are 5 couplings, out to 9.3 Å, which take in those of longer bonds. The fit has no separate term for 3 bonds within that reach, the shortest at 6.67 Å, so their couplings are either missing or taken in by others. The fit misses the energies by 0.01 meV per spin, where those energies span 15 meV per spin.", "All of one atom's couplings add up to: Ni +12.4 meV. In such a sum each counts as positive where it favours this order. In the model, parallel spins lie 11 meV per spin above this order, with the structure held.", "Cooled in UppASD, the model ends in a spiral or canted state, 0.10 meV per spin below this order. That gain is 1.5% of the cooled state's energy. In that state the Ni–Ni pairs at 5.72 Å that are opposed in this order have a mean cosine of 0.00, and the Ni–Ni pairs at 5.72 Å that are parallel in this order have a mean cosine of 0.00.", "In a classical Monte Carlo (UppASD) the cooled state orders at 4.0 K, against 49 K in mean field. Since that state isn't the collinear order that was calculated, neither of its temperatures is given as a value. In one direction its order has next to no stiffness, since its layers or chains are hardly coupled or since couplings cancel, and a lone layer or chain of such spins never quite orders. So the Monte Carlo's figure is only an estimate: the temperature at which the order spreads across the finite sample that was simulated, or across one of its layers. Whether and where the real crystal orders would depend on its anisotropy and on quantum fluctuations, which are left out.", "The remaining notes are on the crystal's structure and ground state.", "Without a U, the gap in r²SCAN of a compound with moments on an open d shell can be several times too narrow."]}, "run_times": {"this_property": ["r²SCAN single point, 5 runs (36 atoms, spin-polarised): from 9 s (24 k-points) to 40 s (36 k-points) on 16 vCPUs, summing to 1.8 min.", "r²SCAN single point, 9 runs (spin-polarised): from 27 s (18 atoms, 75 k-points) to 61 s (36 atoms, 24 k-points) on 4 vCPUs (Intel Xeon), summing to 7.3 min.", "UppASD, classical Heisenberg Monte Carlo temperature scan with the model's ground state (4 spins and 32 couplings per cell, supercells of some thousands of spins): 45 s on 16 vCPUs (AMD EPYC).", "Together these used 69 vCPU-minutes."]}}